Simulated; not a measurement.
{"material": "amorphous Zn₈₀Si₁₄Sn₆ oxide", "family": "amorphous oxide semiconductors", "design": {"base": "Zn", "second": "Sn", "second_percent": 6, "third": "Si", "third_percent": 14, "fourth": null, "fourth_percent": 0}, "nominal_atomic_percent": {"O": 54.55, "Si": 6.36, "Sn": 2.73, "Zn": 36.36}, "method": "One cell of this glass, which learned potentials quenched from the melt and DFT then relaxed. One cell's values scatter about the glass's. Springs kept the hot anions from pairing. So fast a quench leaves more disorder than a real glass has, and the composition may really crystallise or unmix. VASP then calculated the cells in r²SCAN+rVV10 at one k-point, without spin. A cell counts as relaxed if no force is over 0.15 eV/Å. A learned potential proposes how the ions follow a strain or a field, and directions in which it slides are pinned. That can leave one cell's modulus a fifth too high. The moduli are Voigt's averages, an upper bound. Neighbours are counted within 1.32 times the cation's usual distance to its three nearest anions, and their means are over the cations. The mean bond length averages each kind of bond's median. The formation energy is from the elements' crystals and molecules, whose runs had their own cutoff and k-meshes, with no correction. The electrons' responses are plain r²SCAN's. ε∞ is from our DFT code, by perturbation theory on a 3×3×3 mesh, with the cells as VASP had relaxed them. The ions' part of κ is VASP's, with Born charges from a finite field at one k-point. The spectrum is VASP's, of independent electrons on a 3×3×3 mesh, with the empty bands raised by HSE06's shift. Tauc's line is fitted where α is 30,000 to 200,000 per cm, and no gap is given where it ends well below the cells' lowest transitions. The index is at 633 nm, from our DFT code's ε∞, with that spectrum's dispersion.", "check_against_measurements": {"summary": "Against measurements on dense films and bulk glasses of oxides and oxynitrides, this method's mean error, and its root-mean-square error in a change, were: density 1% low and 5% (45 cases); Young's modulus 18% low and 21% (29 cases); index 1% high and 3% (34 cases); dielectric constant κ 3% low and 37% (76 cases); Tauc gap 13% low and 23% (31 cases, and 1 with no value). Over amorphous materials of all sorts, they were 1% high and 2% for 50 bond lengths, and 1% high and 13% for 53 coordination numbers. No formation energy or thermal conductivity was compared. Those cases had ε∞ from VASP's finite field at one k-point, so the index and κ with our DFT code's ε∞ haven't been compared with measurements.", "properties": {"density": {"bar": "met", "least_change_taken_as_resolved": "12%"}, "Young's modulus": {"bar": "missed, with an error in a change of 21% (23% among films), against a bar of 11% and 64% for predicting no change", "least_change_taken_as_resolved": "26%"}, "refractive index": {"bar": "missed, with an error in a change of 4.1% among films, against a bar of 3.5% and 19% for predicting no change", "least_change_taken_as_resolved": "7%"}, "dielectric constant κ": {"bar": "missed, with an error in a change of 37% (45% among films), against a bar of 15% and 90% for predicting no change", "least_change_taken_as_resolved": "57%"}, "mean bond length": {"bar": "missed, with an error in a change of 2.7% among films, against a bar of 2% and 22% for predicting no change", "least_change_taken_as_resolved": "4%"}, "mean coordination number": {"bar": "missed, with an error in a change of 13% (15% among films), against a bar of 10% and 69% for predicting no change", "least_change_taken_as_resolved": "17%"}}}, "atoms_in_the_cell": {"O": 54, "Si": 7, "Sn": 2, "Zn": 36}, "density_g_per_cm3": 5.091, "youngs_modulus_gpa": 95.374, "mean_coordination": 4.156, "mean_bond_length_angstrom": 1.929, "formation_energy_ev_per_atom": -1.882, "static_dielectric_constant": 10.785, "refractive_index": 1.951, "bulk_modulus_gpa": 86.497, "shear_modulus_gpa": 36.23, "electronic_dielectric_constant": 3.667, "hse06_gap_between_levels_at_gamma_ev": 3.265, "failures": [], "structure_from_the_learned_potential": {"cubic_cell_side_angstrom": 10.624, "positions_angstrom": {"O": [[0.553, 2.758, 9.483], [7.765, 8.991, 5.3], [8.481, 1.055, 2.054], [3.061, 4.551, 3.653], [0.205, 5.317, 9.808], [2.762, 4.142, 9.82], [3.103, 2.236, 2.176], [1.259, 0.285, 2.111], [5.254, 5.158, 8.72], [2.727, 7.685, 2.281], [9.856, 10.466, 10.168], [8.205, 2.589, 9.548], [8.531, 5.028, 8.394], [5.831, 7.705, 0.76], [2.473, 1.104, 10.518], [3.775, 10.237, 1.675], [0.577, 6.198, 3.293], [2.122, 7.766, 7.753], [0.149, 8.201, 5.132], [2.881, 5.183, 6.965], [7.331, 6.105, 6.282], [10.114, 8.907, 2.364], [4.494, 7.403, 6.747], [1.483, 2.517, 4.332], [1.402, 8.832, 10.141], [6.631, 8.352, 8.347], [1.323, 4.161, 1.255], [2.715, 10.081, 4.879], [7.156, 1.579, 4.788], [6.975, 4.962, 0.073], [3.608, 7.405, 9.995], [0.764, 0.161, 7.587], [4.137, 2.283, 4.57], [6.992, 10.482, 0.184], [8.806, 7.568, 10.617], [2.35, 7.004, 5.224], [3.306, 2.006, 7.479], [5.027, 2.504, 9.791], [8.182, 0.357, 7.589], [6.598, 9.948, 2.752], [4.293, 5.139, 1.428], [3.594, 9.746, 8.742], [9.715, 8.083, 7.749], [7.896, 6.917, 3.288], [0.038, 5.649, 5.826], [10.37, 2.696, 6.788], [6.411, 3.149, 7.219], [5.404, 10.583, 6.289], [6.29, 4.38, 3.944], [10.0, 0.419, 4.68], [9.209, 5.256, 1.612], [5.98, 1.817, 1.85], [9.357, 3.654, 3.842], [5.113, 7.399, 3.863]], "Si": [[6.938, 0.545, 1.68], [2.71, 0.772, 1.464], [0.75, 6.726, 4.819], [2.934, 2.952, 3.714], [3.02, 6.724, 6.726], [1.212, 4.096, 10.232], [2.692, 8.434, 9.2]], "Sn": [[6.571, 3.652, 9.192], [8.855, 5.586, 10.305]], "Zn": [[6.054, 6.564, 7.715], [0.123, 3.773, 5.245], [8.218, 0.701, 9.54], [1.461, 2.108, 7.388], [2.427, 5.717, 2.078], [7.897, 4.929, 3.04], [1.246, 0.456, 4.169], [3.421, 8.464, 4.039], [4.052, 3.386, 0.632], [6.681, 4.337, 5.819], [4.084, 8.482, 1.017], [9.221, 6.286, 7.042], [6.498, 8.015, 2.483], [3.706, 3.948, 8.126], [3.893, 1.06, 9.145], [1.33, 8.803, 1.671], [0.691, 8.977, 6.865], [9.515, 7.118, 2.196], [3.711, 0.84, 5.857], [9.928, 0.01, 1.456], [0.84, 0.68, 9.551], [6.805, 7.316, 4.915], [9.589, 3.34, 8.431], [10.131, 8.578, 9.593], [7.074, 8.585, 10.232], [8.831, 1.789, 3.84], [5.838, 2.459, 3.615], [5.016, 9.169, 7.522], [9.767, 0.799, 6.581], [8.082, 9.048, 7.228], [9.371, 9.2, 4.211], [6.748, 1.36, 6.721], [5.111, 6.044, 10.543], [4.799, 5.52, 3.304], [10.605, 4.238, 2.529], [6.494, 10.33, 4.639]]}}, "structure_relaxed_by_dft": {"cubic_cell_side_angstrom": 10.6, "positions_angstrom": {"O": [[0.588, 2.736, 9.433], [7.728, 8.976, 5.286], [8.445, 1.085, 2.033], [3.032, 4.552, 3.663], [0.205, 5.288, 9.787], [2.781, 4.136, 9.813], [3.096, 2.232, 2.197], [1.249, 0.282, 2.112], [5.244, 5.142, 8.698], [2.714, 7.659, 2.273], [9.837, 10.451, 10.149], [8.22, 2.618, 9.561], [8.501, 5.037, 8.37], [5.822, 7.693, 0.741], [2.497, 1.092, 10.514], [3.773, 10.205, 1.732], [0.568, 6.177, 3.265], [2.127, 7.748, 7.726], [0.146, 8.19, 5.094], [2.848, 5.155, 6.955], [7.333, 6.078, 6.253], [10.083, 8.89, 2.342], [4.497, 7.357, 6.717], [1.462, 2.503, 4.336], [1.404, 8.827, 10.114], [6.624, 8.318, 8.322], [1.319, 4.121, 1.257], [2.673, 10.036, 4.912], [7.12, 1.588, 4.79], [6.952, 4.96, 0.087], [3.592, 7.378, 9.982], [0.775, 0.17, 7.568], [4.12, 2.285, 4.587], [6.953, 10.479, 0.159], [8.792, 7.557, 10.585], [2.347, 6.985, 5.201], [3.303, 2.007, 7.469], [5.04, 2.483, 9.771], [8.159, 0.356, 7.586], [6.593, 9.936, 2.732], [4.287, 5.117, 1.435], [3.603, 9.718, 8.724], [9.72, 8.083, 7.709], [7.881, 6.908, 3.286], [0.043, 5.641, 5.807], [10.338, 2.696, 6.767], [6.427, 3.139, 7.215], [5.379, 10.55, 6.264], [6.263, 4.375, 3.932], [9.951, 0.403, 4.67], [9.185, 5.234, 1.601], [5.932, 1.829, 1.833], [9.32, 3.648, 3.84], [5.101, 7.408, 3.841]], "Si": [[6.904, 0.561, 1.657], [2.712, 0.769, 1.489], [0.75, 6.712, 4.79], [2.915, 2.952, 3.731], [3.011, 6.695, 6.702], [1.226, 4.073, 10.208], [2.691, 8.413, 9.176]], "Sn": [[6.568, 3.649, 9.18], [8.83, 5.578, 10.282]], "Zn": [[6.066, 6.527, 7.695], [0.124, 3.773, 5.232], [8.217, 0.73, 9.525], [1.453, 2.125, 7.404], [2.417, 5.694, 2.061], [7.874, 4.922, 3.036], [1.22, 0.438, 4.172], [3.413, 8.462, 4.028], [4.075, 3.351, 0.654], [6.713, 4.298, 5.793], [4.079, 8.462, 1.032], [9.214, 6.292, 7.019], [6.503, 7.996, 2.458], [3.709, 3.933, 8.107], [3.902, 1.049, 9.126], [1.318, 8.774, 1.662], [0.729, 8.983, 6.801], [9.493, 7.099, 2.182], [3.681, 0.834, 5.859], [9.9, 0.031, 1.458], [0.866, 0.652, 9.542], [6.765, 7.3, 4.915], [9.581, 3.359, 8.402], [10.109, 8.572, 9.552], [7.065, 8.584, 10.2], [8.794, 1.784, 3.84], [5.804, 2.457, 3.61], [5.012, 9.127, 7.488], [9.74, 0.8, 6.573], [8.074, 9.028, 7.206], [9.319, 9.164, 4.179], [6.717, 1.343, 6.725], [5.086, 6.029, 10.519], [4.777, 5.523, 3.305], [10.572, 4.219, 2.524], [6.459, 10.311, 4.617]]}}, "run_times": ["r²SCAN response to a field in our DFT code, 4 runs (99 atoms): 25 to 30 s each on one H100."]}